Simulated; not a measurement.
{"material": "amorphous Sb₁₈Ge₁₄Te₅₁Se₁₇", "nominal_atomic_percent": {"Ge": 14.0, "Sb": 18.0, "Se": 17.0, "Te": 51.0}, "how_its_cells_were_made": "A learned potential (a NEP) cooled 6 melts of about 100 atoms (starting temperature 1200 K) at 0.7 K/ps, under 0.3 GPa, and another, PET-MAD, annealed them. VASP, in r²SCAN+rVV10 without spin, then relaxed each glass's atoms and volume at 0 K. The melts were cooled under a load, which was chosen to bring six trial glasses near their measured densities. So fast a quench leaves more disorder than a real glass has, and the composition may really crystallise or unmix.", "cell": "Number 6 of 6. One cell's values scatter about the glass's.", "atoms_in_the_cell": {"Ge": 14, "Sb": 18, "Se": 17, "Te": 51}, "structure": {"method": "A learned potential's quench, last relaxed in r²SCAN+rVV10 by our DFT code.", "cubic_cell_side_angstrom": 14.993, "positions_angstrom": {"Ge": [[12.81, 6.51, 3.33], [14.42, 0.68, 5.41], [4.02, 6.72, 12.32], [0.69, 6.79, 10.8], [0.84, 8.37, 2.57], [7.35, 5.69, 13.94], [9.46, 10.88, 6.86], [6.87, 13.94, 14.62], [6.34, 5.34, 6.27], [12.92, 13.68, 5.18], [9.42, 5.94, 5.3], [4.42, 13.66, 12.1], [4.03, 4.82, 9.18], [11.54, 10.31, 13.14]], "Sb": [[11.1, 1.06, 2.88], [2.82, 11.17, 9.42], [6.11, 1.4, 2.28], [6.13, 10.77, 7.62], [8.25, 14.13, 11.11], [13.98, 6.89, 14.46], [2.35, 12.59, 5.62], [7.91, 5.76, 10.32], [0.56, 13.65, 11.63], [0.31, 14.62, 14.7], [2.54, 6.5, 6.13], [9.74, 9.01, 3.23], [11.61, 6.37, 11.6], [1.99, 0.48, 8.55], [13.65, 2.75, 13.27], [3.37, 12.42, 1.48], [12.04, 3.24, 6.37], [6.29, 5.19, 2.28]], "Se": [[9.88, 7.34, 9.86], [8.44, 4.43, 6.93], [2.54, 12.0, 12.26], [4.49, 4.5, 11.5], [13.81, 1.75, 7.46], [8.09, 0.52, 13.38], [11.94, 13.65, 3.01], [5.39, 6.58, 8.16], [2.6, 8.25, 11.1], [5.31, 10.46, 10.07], [8.08, 9.06, 7.59], [7.26, 6.88, 4.63], [0.4, 5.41, 12.7], [7.98, 6.71, 0.98], [7.84, 3.22, 3.05], [9.4, 11.24, 4.5], [1.79, 0.53, 5.41]], "Te": [[0.13, 13.26, 8.85], [6.48, 11.82, 13.17], [14.95, 5.7, 1.92], [12.5, 8.96, 2.46], [11.43, 3.91, 9.2], [5.16, 0.66, 4.84], [2.21, 2.24, 2.24], [0.58, 8.53, 6.46], [4.83, 12.89, 4.07], [11.15, 11.82, 0.23], [4.31, 14.69, 14.75], [3.09, 9.89, 6.7], [10.13, 10.88, 11.05], [4.49, 3.86, 5.26], [4.13, 13.58, 8.55], [10.63, 4.96, 3.16], [13.57, 8.09, 10.07], [2.23, 0.97, 11.38], [4.93, 9.49, 3.36], [1.63, 8.7, 14.95], [4.79, 2.5, 8.18], [9.19, 4.47, 12.53], [12.06, 1.81, 10.87], [10.62, 7.97, 13.77], [3.23, 7.28, 3.33], [11.88, 11.07, 7.9], [12.62, 0.42, 14.53], [13.56, 2.36, 3.56], [5.73, 1.58, 10.67], [8.41, 1.63, 9.83], [8.82, 10.56, 0.94], [7.99, 12.92, 7.63], [3.47, 6.57, 14.87], [5.6, 3.92, 14.65], [9.97, 1.21, 5.59], [0.83, 4.58, 5.06], [14.75, 11.78, 0.2], [0.93, 11.4, 3.45], [10.94, 7.77, 6.25], [11.13, 14.01, 7.04], [10.97, 13.52, 11.0], [7.77, 14.07, 2.07], [6.55, 7.63, 12.25], [5.32, 10.42, 0.64], [1.12, 14.57, 2.42], [14.14, 10.58, 12.69], [13.67, 11.24, 5.63], [12.07, 4.53, 14.73], [1.44, 2.71, 14.66], [1.42, 5.05, 8.9], [13.56, 6.16, 5.86]]}}, "density": {"method": "The volume that VASP's r²SCAN+rVV10 gave after the learned potential's quench.", "known_error": "It was about 4% under the measured density in 32 chalcogenide glasses and films.", "g_per_cm3": 5.45}, "thermal_conductivity": {"method": "Calculated by the harmonic theory of Allen and Feldman, in r²SCAN+rVV10 without spin, by our plane-wave PAW DFT code. That relaxed the cell's atoms again at its volume, to 0.003 eV/Å, and found its force constants by perturbation theory, at 300 eV and Γ. They were interpolated to 4×4×4 wavevectors. The long-ranged forces of the Born charges are left out in this cell, and the levels there are smeared by 0.05 eV. A mode's diffusivity sums its couplings to the others by the heat flux, and we gave that sum's delta function a Gaussian's standard deviation of 0.29 meV, which is four spacings of the lower half of the modes. The modes have Bose–Einstein statistics, and the structure is frozen at every temperature. Anharmonicity, the long free paths of sound waves, any electrons' heat and a film's interfaces are left out.", "known_error": "It usually reads low, and it failed its check on changes. For about 35 chalcogenide glasses and films at room temperature, it gave a median of about 0.75 of the measured value, and 0.6 to 1.15 for eight in ten. Most bulk selenides read about 0.7, as did Ge₂Sb₂Te₅, the best-measured film, while one laboratory's films and two Te-rich glasses mostly read high. It followed the changes among bulk Ge–Ga–Se glasses, but among like tellurides it did worse than assuming none. Other temperatures are unchecked, and many such glasses soften or crystallise below 600 K.", "at_300_k_w_per_m_k": 0.137, "along_x_y_and_z_at_300_k_w_per_m_k": [0.137, 0.126, 0.148], "by_temperature_w_per_m_k": {"100 K": 0.13, "150 K": 0.134, "200 K": 0.136, "250 K": 0.136, "300 K": 0.137, "400 K": 0.137, "500 K": 0.138, "600 K": 0.138}, "notes_on_the_results": {"cautions": ["Its response to a field was very uneven, or off by over 10% by the program's estimate, so it was run again without the field."]}}, "run_times": ["r²SCAN+rVV10 relaxation, perturbation theory with a field and Allen–Feldman sums in our DFT code (100 atoms): 3,346 s on 16 vCPUs (AMD EPYC).", "r²SCAN+rVV10 relaxation, perturbation theory and Allen–Feldman sums in our DFT code (100 atoms): 3,220 s on 16 vCPUs (AMD EPYC)."]}